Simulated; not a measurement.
{"formula": "NaHfTe2", "space_group": "P-3m1", "property": "relaxed structure and formation energy", "method": {"name": "r²SCAN+rVV10", "program": "dft"}, "notes": ["A learned potential took the relaxation's first steps, and DFT finished it. No distortion of lower symmetry was looked for, except any that an order of spins or orbitals brings, so the crystal may be unstable against one.", "The values with spin–orbit coupling rest on a further run, with no atom moved. All the others leave it out.", "The hull is built from a list of measured and predicted phases of these elements, in the same method. Most of those were relaxed by a learned potential and then loosely by DFT, which in a few left the potential's cell as it was.", "In our tests the cohesive energies of 22 transition metals missed by 0.4 eV per atom on average, and a compound carries its elements' errors in proportion.", "The states at the Fermi level are averaged over about 0.1 eV.", "The formation energy is relative to bcc Na, hcp Hf and trigonal Te.", "Our list of phases has no other structure of this formula, so none was compared."], "structure": {"cell": {"a": 4.039, "c": 7.708}, "sites": [["Na", "1a", 0, 0, 0], ["Hf", "1b", 0, 0, 0.5], ["Te", "2d", "1/3", "2/3", 0.2751]], "relaxed_in": "r²SCAN+rVV10", "before_relaxation": {"source": "a calculated one from the Alexandria database", "space_group": "P-3m1", "cell": {"a": 4.053, "c": 7.885}, "sites": [["Na", "1a", 0, 0, 0], ["Hf", "1b", 0, 0, 0.5], ["Te", "2d", "1/3", "2/3", 0.2779]]}}, "values": {"formation_energy_eV_per_atom": -0.996, "energy_above_hull_meV_per_atom": 27, "cohesive_energy_eV_per_atom": 4.2, "band_gap_eV": 0.0, "states_at_fermi_level_per_eV_per_atom": 0.48, "unenhanced_sommerfeld_coefficient_mJ_per_K2_per_mol_of_atoms": 1.13, "density_g_per_cm3": 6.96, "volume_Å3_per_atom": 27.23, "magnetic_order": "none", "formation_energy_with_spin_orbit_eV_per_atom": -0.987, "band_gap_with_spin_orbit_eV": 0.0, "states_at_fermi_level_with_spin_orbit_per_eV_per_atom": 0.5, "dimensions_of_bonding": 3, "is_polar": false, "nearest_neighbours_Å": {"Hf–Te": 2.91, "Na–Te": 3.15}, "neighbours": {"Na": "6 Te at 3.15 Å [NaTe₆ octahedron, angles 80 to 100°]", "Hf": "6 Te at 2.91 Å [HfTe₆ octahedron]", "Te": "3 Hf at 2.91 Å and 3 Na at 3.15 Å"}, "shortest_distances_of_other_pairs_Å": {"Na–Hf": 3.85}, "lowest_mixture_of_other_formulas": [{"formula": "Na2HfTe3", "space_group": "C2/m", "share_of_atoms": 0.667, "formation_energy_eV_per_atom": -1.092, "structure_is_from": "Alexandria"}, {"formula": "NaHf2Te4", "space_group": "P2/m", "share_of_atoms": 0.194, "formation_energy_eV_per_atom": -1.009, "structure_is_from": "Alexandria"}, {"formula": "Hf3Te2", "space_group": "I4/mmm", "share_of_atoms": 0.139, "formation_energy_eV_per_atom": -0.709, "structure_is_from": "the Materials Project"}], "energy_above_that_mixture_meV_per_atom": 27}, "notes_on_the_results": {"notes": ["Through its 6 Te, Na shares faces with 2 Hf, edges with 6 Na, and corners with 12 Hf. Through its 6 Te, Hf shares faces with 2 Na, edges with 6 Hf, and corners with 12 Na.", "The relaxed crystal is itself among the listed phases, one from Alexandria.", "No lower state came from starting with parallel or opposed spins. The first, coarse run had moments, which died in the relaxation."], "on_the_method": {"known_error": "On compounds with a large volume per atom in our tests, it missed measured formation enthalpies by 0.06 eV per atom and volumes by 1.7% on average. Its competing phases and elements may have used any of our builds. Put on one zero, their energies agreed within 0.13 meV per atom in nine of ten, but about one magnetic run in fifty ended in another state."}}, "run_times": {"relaxation_and_ground_state": ["The learned potential PET-MAD, first guess at the structure, which DFT may not use (4 atoms): 14 s on 4 vCPUs (Intel Xeon).", "r²SCAN+rVV10 single point, 11 runs: from 3 s (4 atoms, 375 k-points, light settings) to 36 s (8 atoms, 250 k-points, spin-polarised, light settings) on 4 vCPUs, summing to 2.1 min.", "r²SCAN+rVV10 relaxation, 2 runs (4 atoms, 405 k-points, spin-polarised, 5 steps): 10 to 16 s each on 4 vCPUs.", "r²SCAN+rVV10 relaxation (4 atoms, 2,601 k-points, 5 steps): 5 s on one H100 GPU.", "r²SCAN+rVV10 single point with band energies (4 atoms, 450 k-points, bands at 257 k-points): 9 s on 4 vCPUs (AMD EPYC 9R45).", "r²SCAN+rVV10 single point with density of states (4 atoms, 1,568 k-points): 7 s on 16 vCPUs (Intel Xeon).", "r²SCAN+rVV10+SOC single point with density of states (4 atoms, 1,568 k-points): 4 s on one H100 GPU.", "Together these used 13 vCPU-minutes and 9 s of an H100."]}}